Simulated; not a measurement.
{"formula": "NaGa(SeO3)2", "space_group": "Pnma", "property": "effective masses", "method": {"name": "r²SCAN without spin–orbit coupling or phonons, as the bare bands' conductivity masses, averaged over each edge's carriers at 300 K", "program": "The DFT code and BoltzTraP2 26.3.1", "known_error": "In our tests against HSE06 with spin–orbit coupling, r²SCAN's mean masses were 8% off for the electrons of 12 semiconductors and 13% off for the holes of nine, which were mostly too light."}, "notes": ["A carrier's mass is the harmonic mean over directions.", "The distance to the next band is the least at one k-point, among the states within 0.1 eV of the edge.", "The remaining notes are on the crystal's structure and ground state.", "The gap in r²SCAN is typically 20 to 30% too narrow, by our tests."], "values": {"electron_mass_mₑ": 0.75, "electron_masses_by_direction_mₑ": {"along b": 0.48, "along c": 0.78, "along a": 1.5}, "electron_density_of_states_mass_mₑ": 0.78, "effective_density_of_conduction_states_at_300_K_per_cm3": 1.7e+19, "conduction_bottom_at": "Γ", "distance_to_the_next_conduction_band_eV": 0.11, "hole_mass_mₑ": 2.4, "hole_masses_by_direction_mₑ": {"along a": 1.0, "along c": 5.6, "along b": 10}, "hole_density_of_states_mass_mₑ": 4.9, "effective_density_of_valence_states_at_300_K_per_cm3": 2.7e+20, "valence_top_at": "Γ", "distance_to_the_next_valence_band_eV": 0.0}, "structure": {"cell": {"a": 12.47, "b": 5.321, "c": 7.828}, "sites": [["Na", "4c", 0.1119, 0.25, 0.013], ["Ga", "4c", 0.3985, 0.25, 0.2004], ["Se", "4c", 0.2065, 0.25, 0.4892], ["Se", "4c", 0.4332, 0.25, 0.7899], ["O", "4c", 0.339, 0.25, 0.4338], ["O", "4c", 0.4813, 0.25, 0.992], ["O", "8d", 0.002, 0.0062, 0.8001], ["O", "8d", 0.2115, -0.0002, 0.6259]], "relaxed_in": "r²SCAN", "starting_structure": "a measured one from the Crystallography Open Database"}, "ground_state": {"method": "r²SCAN", "program": "dft", "energy_above_hull_meV_per_atom": 0, "magnetic_order": "none"}, "run_times": {"this_property": ["r²SCAN single point with band energies, 6 runs (40 atoms, 24 k-points): from 20 s (bands at 30 k-points) to 79 s (bands at 320 k-points) on 16 vCPUs (AMD EPYC), summing to 5.9 min.", "r²SCAN single point with band energies (40 atoms, 24 k-points, bands at 1 k-point): 42 s on 4 vCPUs (Intel Xeon).", "BoltzTraP2, band interpolation and Boltzmann transport (40 atoms, 10 bands, 523 irreducible k-points): 13 s on 4 vCPUs (AMD EPYC).", "Together these used 99 vCPU-minutes."]}}